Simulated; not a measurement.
{"formula": "LaIrPtIn5", "space_group": "Imm2", "property": "electric field gradients and quadrupole couplings", "method": {"name": "r²SCAN", "program": "dft", "known_error": "These runs use's own PAW data, which differ from the ground state's."}, "notes": ["The gradients are for atoms at rest. Vzz is the tensor's principal value of largest size. A coupling is the size of eQVzz/h, for the isotope's tabulated quadrupole moment Q (Stone, IAEA, INDC(NDS)-0833, 2021). A site's number counts its element's sites in the structure's order.", "Spin–orbit coupling is left out, which can move the gradients at and beside Ir, Pt and In. In our tests it moved some heavy elements' by next to nothing, and Bi's in Bi₂Se₃ by over half.", "We haven't compared a gradient at Pt with measurement, so the known error doesn't cover it."], "caution": "Some of these results are doubtful; see the notes after them.", "values": {"sites": {"La": {"Vzz_1e21_V_per_m2": 19.4, "asymmetry": 0.33, "isotope": "139La", "quadrupole_coupling_size_MHz": 96.7, "highest_NQR_line_MHz": 20.5}, "Ir": {"Vzz_1e21_V_per_m2": 4.83, "asymmetry": 0.32, "Vzz_axis": "along a", "isotope": "191Ir", "quadrupole_coupling_size_MHz": 95.4, "highest_NQR_line_MHz": 48.5}, "Pt": {"Vzz_1e21_V_per_m2": 5.02, "asymmetry": 0.21}, "In1": {"Vzz_1e21_V_per_m2": -21.4, "asymmetry": 0.19, "isotope": "115In", "quadrupole_coupling_size_MHz": 399, "highest_NQR_line_MHz": 66.3}, "In2": {"Vzz_1e21_V_per_m2": -7.64, "asymmetry": 0.96, "isotope": "115In", "quadrupole_coupling_size_MHz": 143, "highest_NQR_line_MHz": 21.9}, "In3": {"Vzz_1e21_V_per_m2": -9.98, "asymmetry": 0.26, "isotope": "115In", "quadrupole_coupling_size_MHz": 186, "highest_NQR_line_MHz": 30.9}}}, "structure": {"cell": {"a": 4.303, "b": 8.208, "c": 10.336}, "sites": [["La", "2a", 0, 0, 0], ["Ir", "2b", 0, 0.5, 0.2676], ["Pt", "2b", 0, 0.5, 0.7523], ["In", "2b", 0, 0.5, 0.0106], ["In", "4d", 0, 0.1895, 0.6665], ["In", "4d", 0, 0.1922, 0.3566]], "relaxed_in": "r²SCAN", "starting_structure": "a calculated one from the Open Quantum Materials Database"}, "ground_state": {"method": "r²SCAN", "program": "dft", "energy_above_hull_meV_per_atom": 45, "magnetic_order": "none"}, "notes_on_the_results": {"notes": ["By Löwdin's projections in the DFT code, Ir's d orbitals hold 8.23 electrons, and dxy + dx²−y² − (dxz + dyz)/2 − dz² is −0.04, with z along the axis of Vzz. These counts move charge from anions to cations, so they compare only between sites with like neighbours, and to about 0.03 electron. A positive imbalance makes Vzz more positive, but uneven p orbitals, which aren't counted, often outweigh it.", "The gradient at Pt is what is left of large parts that cancel.", "The gradient at Ir is less sure than the known error says.", "At La, Pt, In1, In2 and In3, a coarser mesh of k-points may change the gradient by up to a quarter, or by 0.04 × 10²¹ V/m² where it is small.", "Where the asymmetry is near 1, Vzz's sign and axis say little."]}, "run_times": {"this_property": ["r²SCAN single point with electric field gradients (8 atoms, 2,304 k-points): 1.7 min on 4 vCPUs (Intel Xeon).", "r²SCAN single point with electric field gradients on a coarser k-mesh as a check (8 atoms, 1,080 k-points): 64 s on 4 vCPUs (Intel Xeon).", "r²SCAN single point (8 atoms, 540 k-points): 53 s on 4 vCPUs (AMD EPYC).", "Together these used 15 vCPU-minutes."]}}